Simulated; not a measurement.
{"formula": "PbIn2PaCl8", "space_group": "P2/m", "property": "relaxed structure and formation energy", "method": {"name": "r²SCAN+rVV10", "program": "dft", "known_error": "On compounds of Pa to Cm in our tests, with or without rVV10, it missed over 50 measured formation enthalpies by 0.07 to 0.08 eV per atom and 147 volumes by 2.2% on average. Its competing phases and elements may have used any of our builds. Put on one zero, their energies agreed within 0.13 meV per atom in nine of ten, but about one magnetic run in fifty ended in another state."}, "notes": ["The values with spin–orbit coupling rest on a further run, with no atom moved and the spins started along c. All the others leave it out. With Pa to Cm we haven't tested the coupling's effect on the formation energy against measurement, and it can differ much between functionals and between programs.", "The hull is built from a list of measured and predicted phases of these elements, in the same method. Most of those were relaxed by a learned potential and then loosely by DFT, which in a few left the potential's cell as it was.", "In our tests the cohesive energies of Th to Cm missed by up to 1 eV per atom.", "Without spin–orbit coupling, which lowers free atoms of Tl, Pb, Bi and Po, the cohesive energy is too high.", "A label such as Cl1 counts that element's sites, in the structure's order.", "The formation energy is relative to fcc Pb, fcc In, tetragonal Pa and Cl₂ molecules.", "Our list of phases has no other structure of this formula, so none was compared.", "Few compounds of Pa have been made, so a missing competing phase is likelier than usual.", "A partly filled 5f shell has several states in r²SCAN, and a calculation can end in one that is up to 0.1 eV per atom above the lowest, with another gap and another ranking of the magnetic orders.", "The moments on protactinium are the spins alone, without the orbital moment, which opposes the spin and is usually as large or larger. The real moments on protactinium, and their order, may be quite different, or they may vanish.", "Protactinium has no stable isotope, so this crystal is radioactive.", "Its two gaps alone don't show whether spin–orbit coupling has inverted the bands.", "With spin–orbit coupling a gap in r²SCAN+rVV10 is usually too narrow, unless the bands are inverted, so it needn't be nearer the real one than the gap without.", "r²SCAN+rVV10 can choose the wrong magnetic order, or give one to a crystal that really has none."], "caution": "Some of these results are doubtful; see the notes after them.", "values": {"formation_energy_eV_per_atom": -1.591, "energy_above_hull_meV_per_atom": 68, "cohesive_energy_eV_per_atom": 3.74, "band_gap_eV": 1.21, "gap_is_direct": false, "least_direct_gap_eV": 1.23, "density_g_per_cm3": 4.17, "volume_Å3_per_atom": 31.6, "magnetic_order": "ferromagnetic", "kind_of_order_is_decided_in_this_method": false, "net_moment_μB_per_formula_unit": 1.0, "formation_energy_with_spin_orbit_eV_per_atom": -1.56, "band_gap_with_spin_orbit_eV": 0.96, "dimensions_of_bonding": 2, "is_polar": false, "nearest_neighbours_Å": {"Pa–Cl": 2.6, "Pb–Cl": 2.84, "In–Cl": 2.93}, "neighbours": {"Pb": "6 Cl (2 at 2.84 and 4 at 2.99 Å) [PbCl₆ octahedron, angles 73 to 107°]", "In": "4 Cl (2 at 2.93 and 2 at 3.19 Å) [InCl₄, flat, with angles of 87, 88, 93 and 177°; 4 more Cl at 3.55 to 3.61 Å]", "Pa": "6 Cl (2 at 2.60 and 4 at 2.70 Å) [PaCl₆ octahedron, angles 83 to 97°]", "Cl1": "1 Pb at 2.84 Å and 2 In at 2.93 Å", "Cl2": "1 Pa at 2.60 Å and 2 In at 3.19 Å", "Cl3": "1 Pa at 2.70 Å and 1 Pb at 2.99 Å"}, "lowest_mixture_of_other_formulas": [{"formula": "PaCl4", "space_group": "I4_1/amd", "share_of_atoms": 0.417, "formation_energy_eV_per_atom": -2.295, "structure_is_from": "the Materials Project"}, {"formula": "In7Cl9", "space_group": "Pa-3", "share_of_atoms": 0.296, "formation_energy_eV_per_atom": -1.137, "structure_is_from": "the Materials Project"}, {"formula": "PbCl2", "space_group": "Pnma", "share_of_atoms": 0.25, "formation_energy_eV_per_atom": -1.464, "structure_is_from": "the Materials Project"}, {"formula": "In", "share_of_atoms": 0.037}], "energy_above_that_mixture_meV_per_atom": 68}, "structure": {"cell": {"a": 7.555, "b": 8.832, "c": 5.81, "beta": 102.01}, "sites": [["Pb", "1a", 0, 0, 0], ["In", "2l", 0.5, 0.2411, 0.5], ["Pa", "1b", 0, 0.5, 0], ["Cl", "2m", 0.2292, 0, 0.4547], ["Cl", "2n", 0.199, 0.5, 0.4239], ["Cl", "4o", 0.2195, 0.2711, 0.9301]], "relaxed_in": "r²SCAN+rVV10", "before_relaxation": {"source": "a calculated one from the Alexandria database", "space_group": "P2/m", "cell": {"a": 7.046, "b": 8.736, "c": 7.196, "beta": 93.05}, "sites": [["Pb", "1a", 0, 0, 0], ["In", "2l", 0.5, 0.2417, 0.5], ["Pa", "1b", 0, 0.5, 0], ["Cl", "2m", 0.2605, 0, 0.3198], ["Cl", "2n", 0.2068, 0.5, 0.3113], ["Cl", "4o", 0.2128, 0.2723, 0.868]]}}, "notes_on_the_results": {"notes": ["DFT reaches this structure both by itself and after a learned potential has taken the relaxation's first steps. No distortion of lower symmetry was looked for, except any that an order of spins or orbitals brings, so the crystal may be unstable against one.", "The lowest orders that were compared lie within 1 meV per magnetic atom of each other, so in this method the crystal would order only below about 10 K, if at all, unless other pairs of spins couple more strongly.", "The crystal's relaxation moved far from the starting structure.", "Through its 6 Cl, Pb shares edges with 2 Pa, and corners with 4 In. Through its 4 Cl, In shares edges with 2 In, and corners with 2 Pb and 2 Pa. Through its 6 Cl, Pa shares edges with 2 Pb, and corners with 4 In.", "The strongest bonds, judged by their lengths, form layers, and the shortest contact between those is Cl–Cl at 3.31 Å.", "The magnetic order is undecided, since the lowest states are too close to rank with confidence.", "The band gap is indirect, from the zone-boundary point k = (0.5, 0.5, 0) to the zone-boundary point k = (0, 0.5, 0.5). Both edges of the gap belong to the majority spin. The least direct gap within one spin lies at the zone-boundary point k = (0, 0.5, 0.5). r²SCAN puts the filled 5f levels of protactinium too high and the empty ones too low, so the real gap may be much wider than r²SCAN's, as it was by 1.5 to 2 eV in our tests of three dioxides. Here k is in the reciprocal axes of the conventional cell."]}, "run_times": {"relaxation_and_ground_state": ["The learned potential PET-MAD, first guess at the structure, which DFT may not use (12 atoms): 11 s on 4 vCPUs (AMD EPYC).", "r²SCAN+rVV10 single point, 7 runs (12 atoms): from 7 s (20 k-points, light settings) to 27 s (24 k-points, spin-polarised) on 4 vCPUs, summing to 1.8 min.", "r²SCAN+rVV10 single point, 14 runs (spin-polarised, light settings): from 5 s (12 atoms, 48 k-points) to 19 s (24 atoms, 3×3×3 k-mesh) on 16 vCPUs, summing to 2.4 min.", "r²SCAN+rVV10 relaxation, 7 runs (spin-polarised): from 6 s (12 atoms, 24 k-points, 2 steps) to 41 s (24 atoms, 63 k-points, 2 steps) on 16 vCPUs, summing to 2.5 min.", "r²SCAN+rVV10 single point with band energies, 3 runs (12 atoms, spin-polarised): from 11 s (20 k-points, bands at 15 k-points) to 51 s (126 k-points, bands at 31 k-points) on 16 vCPUs (Intel Xeon), summing to 86 s.", "r²SCAN+rVV10+SOC single point with band energies, 2 runs (12 atoms, 20 k-points): 28 s (with a search for the band edges over many further k-points) and 31 s (bands at 15 k-points) on 16 vCPUs.", "Together these used 2.1 vCPU-hours."]}}